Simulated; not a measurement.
{"formula": "Ca4PtAu3", "space_group": "Pmm2", "property": "Bader charges", "method": {"name": "r²SCAN, with Bader's analysis of the density", "program": "our DFT code", "known_error": "In our tests on over 100 crystals, our DFT code's and VASP's mean charges of an element differed by 0.01 e in the median, and by about 0.3 e at most, in perchlorates, where our DFT code's match a calculation with all the electrons."}, "notes": ["A Bader charge is not an oxidation state: in a salt it's usually smaller, and in an alloy it also counts how the atoms share the space.", "Our own script averages the atoms' charges, and gives any maximum of the density on a bond between two like atoms of a non-metal or metalloid to those atoms.", "Electrons between the atoms, as in an electride, count as an atom's unless the density has a maximum there.", "The values leave out spin–orbit coupling."], "structure": {"cell": {"a": 4, "b": 4.527, "c": 10.865}, "sites": [["Ca", "1a", 0, 0, 0], ["Ca", "1b", 0, 0.5, 0.2936], ["Ca", "1c", 0.5, 0, 0.5197], ["Ca", "1d", 0.5, 0.5, 0.7883], ["Pt", "1a", 0, 0, 0.7292], ["Au", "1b", 0, 0.5, 0.5724], ["Au", "1c", 0.5, 0, 0.2312], ["Au", "1d", 0.5, 0.5, 0.0711]], "relaxed_in": "r²SCAN", "starting_structure": "a calculated one from the Alexandria database"}, "values": {"mean_charges_e": {"Ca": 1.4, "Pt": -1.6, "Au": -1.34}, "mean_basin_volumes_Å3": {"Ca": 14.4, "Pt": 34.8, "Au": 34.7}}, "ground_state": {"method": "r²SCAN", "program": "our DFT code", "energy_above_hull_meV_per_atom": 4, "magnetic_order": "none"}, "run_times": {"this_property": ["Our DFT code, r²SCAN single point with Bader charges (8 atoms, 432 k-points): 40 s on 4 vCPUs (AMD EPYC)."]}}